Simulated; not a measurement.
{"formula": "Pd2SBr2", "space_group": "I4_1/amd", "property": "effective masses", "method": {"name": "r²SCAN+rVV10 without spin–orbit coupling or phonons, as the bare bands' conductivity masses, averaged over each edge's carriers at 300 K", "program": "The DFT code and BoltzTraP2 26.3.1"}, "notes": ["A carrier's mass is the harmonic mean over directions.", "The distance to the next band is the least at one k-point, among the states within 0.1 eV of the edge.", "Spin–orbit coupling splits a degenerate valence top, and can make the holes' density-of-states mass lighter.", "Coordinates of k are in the reciprocal axes of the conventional cell."], "caution": "Some of these results are doubtful; see the notes after them.", "structure": {"origin_choice": 2, "cell": {"a": 6.989, "c": 11.717}, "sites": [["Pd", "8c", 0, 0, 0], ["S", "4a", 0, 0.75, 0.125], ["Br", "8e", 0, 0.25, 0.1502]], "relaxed_in": "r²SCAN+rVV10", "starting_structure": "a calculated one, made by putting other elements into a structure from the Materials Project or the Crystallography Open Database and relaxing it with the learned potential PET-OMat"}, "values": {"electron_mass_mₑ": 1.0, "electron_masses_by_direction_mₑ": {"in the ab plane": 1.4, "along c": 0.71}, "electron_density_of_states_mass_mₑ": 2.8, "effective_density_of_conduction_states_at_300_K_per_cm3": 1.2e+20, "conduction_bottom_at": "near k = (0.41, 0, 0)", "distance_to_the_next_conduction_band_eV": 0.65, "hole_mass_mₑ": 1.1, "hole_masses_by_direction_mₑ": {"in the ab plane": 2.1, "along c": 0.54}, "hole_density_of_states_mass_mₑ": 2.2, "effective_density_of_valence_states_at_300_K_per_cm3": 8.1e+19, "valence_top_at": "zone-boundary point k = (0, 0, 1)", "distance_to_the_next_valence_band_eV": 0.0}, "ground_state": {"method": "r²SCAN+rVV10", "program": "dft", "energy_above_hull_meV_per_atom": 62, "magnetic_order": "none"}, "notes_on_the_results": {"notes": ["Two bands meet at the valence top, to within 5 meV.", "The gap of these bands, 1.03 eV, is well under HSE06's with spin–orbit coupling, 1.96, so their edges may be other states than the real ones, or have other shapes.", "The remaining notes are on the crystal's structure and ground state.", "In our tests on compounds of Rh, Ir, Pd, Pt or Au with oxygen or a halogen, so narrow a gap in r²SCAN+rVV10 was typically 45 to 65% narrower than HSE06's, which may itself be too wide."], "on_the_method": {"known_error": "These bands' gap is far from HSE06's, which our tests don't cover, and a light band's mass can then be off by a factor of two or more."}}, "run_times": {"this_property": ["r²SCAN+rVV10 single point with band energies, 3 runs (10 atoms, 32 k-points): from 14 s (bands at 2 k-points) to 26 s (bands at 36 k-points) on 4 vCPUs (Intel Xeon), summing to 60 s.", "r²SCAN+rVV10 single point with band energies, 4 runs (10 atoms, 32 k-points): from 20 s (bands at 320 k-points) to 32 s (bands at 254 k-points) on 16 vCPUs (Intel Xeon), summing to 1.7 min.", "BoltzTraP2, band interpolation and Boltzmann transport (10 atoms, 6 bands, 443 irreducible k-points): 10 s on 4 vCPUs (AMD EPYC).", "Together these used 31 vCPU-minutes."]}}